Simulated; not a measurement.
{"formula": "GaTaO4", "space_group": "Pnc2", "property": "electric field gradients and quadrupole couplings", "method": {"name": "r²SCAN", "program": "dft", "known_error": "In our tests on 74 crystals, 83 quadrupole couplings of various elements lay typically 10% from the measured ones, and within 25% four times in five, though small ones can be far off."}, "notes": ["The gradients are for atoms at rest. Vzz is the tensor's principal value of largest size. A coupling is the size of eQVzz/h, for the isotope's tabulated quadrupole moment Q (Stone, IAEA, INDC(NDS)-0833, 2021). A site's number counts its element's sites in the structure's order.", "Spin–orbit coupling is left out, which can move the gradients at and beside Ta. In our tests it moved some heavy elements' by next to nothing, and Bi's in Bi₂Se₃ by over half.", "The remaining notes are on the crystal's structure and ground state.", "In a wide-gap oxide of Ti, V, Nb, Ta, Mo or W, the gap in r²SCAN is typically 0 to 15% below the measured edge of absorption, by our tests."], "caution": "Some of these results are doubtful; see the notes after them.", "values": {"sites": {"Ga": {"Vzz_1e21_V_per_m2": 1.93, "asymmetry": 0.39, "Vzz_axis": "along c", "isotope": "69Ga", "quadrupole_coupling_size_MHz": 8.0, "highest_NQR_line_MHz": 4.1}, "Ta": {"Vzz_1e21_V_per_m2": 27.6, "asymmetry": 0.42, "isotope": "181Ta", "quadrupole_coupling_size_MHz": 2113, "highest_NQR_line_MHz": 445}, "O1": {"Vzz_1e21_V_per_m2": 5.71, "asymmetry": 0.91, "isotope": "17O", "quadrupole_coupling_size_MHz": 3.54, "highest_NQR_line_MHz": 0.949}, "O2": {"Vzz_1e21_V_per_m2": -4.06, "asymmetry": 0.36, "isotope": "17O", "quadrupole_coupling_size_MHz": 2.51, "highest_NQR_line_MHz": 0.736}}}, "structure": {"cell": {"a": 4.935, "b": 4.637, "c": 5.575}, "sites": [["Ga", "2a", 0, 0, 0], ["Ta", "2b", 0.5, 0, 0.3548], ["O", "4c", 0.1776, 0.2294, 0.2796], ["O", "4c", 0.3289, 0.7246, 0.5561]], "relaxed_in": "r²SCAN", "starting_structure": "a calculated one from the Materials Project"}, "ground_state": {"method": "r²SCAN", "program": "dft", "energy_above_hull_meV_per_atom": 27, "magnetic_order": "none"}, "notes_on_the_results": {"notes": ["By Löwdin's projections, Ga's p orbital along the axis of Vzz holds 0.42 electrons, and the two across it 0.43 each on average. These counts move charge from anions to cations, so they compare only between sites with like neighbours, and to about 0.03 electron. In our tests an imbalance of under 0.2 electron followed the gradient poorly.", "Where the asymmetry is near 1, Vzz's sign and axis say little.", "The remaining notes are on the crystal's structure and ground state.", "The crystal lies 27 meV per atom above another structure of this formula, one built by analogy with a form of InTaO₄, in space group P2/c."]}, "run_times": {"this_property": ["r²SCAN single point with electric field gradients (12 atoms, 300 k-points): 18 s on 4 vCPUs (AMD EPYC).", "r²SCAN single point (12 atoms, 300 k-points): 21 s on 4 vCPUs (AMD EPYC).", "Together these used 2.6 vCPU-minutes."]}}